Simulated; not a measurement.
{"formula": "Li2MgCdBi2", "space_group": "P-4m2", "property": "refractive index and optical absorption", "method": {"name": "r²SCAN+rVV10 by independent particles, moved to HSE06's gap, without excitons, local fields, phonons or spin–orbit coupling", "program": "dft", "known_error": "In our test on PbTe, whose gap spin–orbit coupling nearly closes, this method falsely made it a solar cell of 28% efficiency."}, "notes": ["If p, d or f levels of Bi form a band edge, spin–orbit coupling mixes them, which can shrink the spread between polarisations.", "The remaining notes are on the crystal's structure and ground state.", "Without spin–orbit coupling, the gap in r²SCAN+rVV10 of a compound of Pb, Bi or Po can be far wider than the real one, as it is in PbTe and Bi₂Te₃.", "With spin–orbit coupling a gap in r²SCAN+rVV10 is usually too narrow, so it needn't be nearer the real one than the gap without."], "caution": "Some of these results are doubtful; see the notes after them.", "values": {"refractive_index_at_long_wavelengths": 3.71, "electronic_permittivity": 13.8, "refractive_index_at_589_nm": 4.05, "refractive_index_at_589_nm_by_polarisation": {"across c": 4.07, "along c": 4.02}, "birefringence_at_long_wavelengths": 0.045, "birefringence_at_589_nm": 0.048, "abbe_number": null, "onset_of_direct_absorption_at_1_per_μm_eV": 0.5, "onset_above_band_gap_eV": 0.15, "onset_of_direct_absorption_at_10_per_μm_eV": 1.7, "direct_absorption_at_589_nm_per_μm": 36, "efficiency_of_an_ideal_solar_cell_0.5_μm_thick_by_direct_absorption_percent": 6.9}, "structure": {"cell": {"a": 4.799, "c": 6.775}, "sites": [["Li", "1a", 0, 0, 0], ["Li", "1c", 0.5, 0.5, 0.5], ["Mg", "1b", 0.5, 0.5, 0], ["Cd", "1d", 0, 0, 0.5], ["Bi", "2g", 0, 0.5, 0.2449]], "relaxed_in": "r²SCAN+rVV10", "starting_structure": "a calculated one, made by putting other elements into a structure from the Materials Project or the Crystallography Open Database and relaxing it with the learned potential PET-OMat"}, "ground_state": {"method": "r²SCAN+rVV10", "program": "dft", "energy_above_hull_meV_per_atom": 5, "magnetic_order": "none"}, "notes_on_the_results": {"notes": ["Spin–orbit coupling takes much of HSE06's gap, so this spectrum, which lacks it, may be far from the real one.", "Every transition is moved up by 0.11 eV, which makes the least direct gap 0.35 eV, as in HSE06. That is also its band gap.", "The transition across r²SCAN+rVV10's least direct gap, at Γ, is allowed: its Kane energy 2|p|²/m is 8.84 eV, as a mean over polarisations (13 across c and 0.00 along c). That is summed over the 2 transitions within about 0.03 eV of the lowest. Another strong transition lies only 0.09 eV higher, and isn't counted.", "Some polarisation reaches 1 per μm at 0.46 eV, and at 0.58 eV all of them do, a spread of 0.11 eV. By axis, it is first reached at 0.46 eV across c and 0.58 eV along c.", "Up to 7 eV, the mean ε₂, smoothed by 0.1 eV, has peaks of 13 at 2.1 eV and 24 at 3.6 eV.", "Light of 589 nm lies above the direct gap, so the index there is the real part of a complex one, which we haven't tested and which can change fast with the wavelength. The mean index doesn't rise from 656 nm to 486, where it is 4.45 and 3.53, so it has no Abbe number.", "Sunlight (AM1.5G) offers 67.7 mA/cm² above the band gap of 0.35 eV, of which a film 500 nm thick on a mirror, with no reflection at its front, absorbs 63.8. With only the radiative loss of a perfect absorber with that gap, a film's efficiency would be 6.9%.", "Spin–orbit coupling, which is left out, leaves little or no band gap, and may move the onsets too. A solar cell's efficiency could be far from this one.", "The onsets share the error of HSE06's gap. In our tests on 27 semiconductors to which it gave under 1 eV, HSE06 missed the measured gap by 0.2 eV on average."]}, "run_times": {"this_property": ["HSE06 single point with band energies, 4 runs (6 atoms, 108 k-points): from 12 s to 37 s (both of those: bands at 3 k-points) on 16 vCPUs, summing to 97 s.", "r²SCAN+rVV10 single point with independent-particle optics (6 atoms, 216 k-points, 62 bands, k·p interpolation between the k-points): 68 s on 4 vCPUs (Intel Xeon).", "r²SCAN+rVV10 single point with independent-particle optics (6 atoms, 216 k-points, 1 k-point for the optics, 9 empty bands): 23 s on 4 vCPUs (Intel Xeon).", "Together these used 32 vCPU-minutes."]}}